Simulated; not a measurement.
{"formula": "TlAgNpS3", "space_group": "Cmcm", "property": "refractive index and optical absorption", "method": {"name": "r²SCAN by independent particles, moved to HSE06's gap, without excitons, local fields, phonons or spin–orbit coupling", "program": "dft", "known_error": "We have no test on magnets, and in our tests on 54 other crystals with direct gaps over 1.2 eV, it missed the refractive index measured below the gap by 3% on average."}, "notes": ["In a magnet one shift for all transitions is crude, and those within an ion's own shell, which colour many such crystals, are missing. With Tl and Np, spin–orbit coupling could lower the edge by anything from almost nothing to about 1.2 eV, and no value from this spectrum is corrected for that. If p, d or f levels of Tl and Np form a band edge, spin–orbit coupling mixes them, which can brighten a weak or forbidden transition, though not one that parity forbids, and can shrink the spread between polarisations. r²SCAN misplaces the f levels of Np, so the transitions from or to them are unreliable.", "Spin–orbit coupling, which is left out, splits a partly filled f shell, and may change the gap and this spectrum markedly.", "The onsets share the error of HSE06's gap. We have no test on such magnets, and in our tests on four magnetic dioxides of actinides HSE06 missed the measured gap by 0.3 eV on average.", "The remaining notes are on the crystal's structure and ground state.", "A partly filled 5f shell has several states in r²SCAN, and a calculation can end in one that is up to 0.1 eV per atom above the lowest, with another gap and another ranking of the magnetic orders.", "The ground state's moments on neptunium are the spins alone, without the orbital moments that spin–orbit coupling brings. The real moments on neptunium, and their order, may be quite different, or they may vanish.", "r²SCAN puts the filled 5f levels of neptunium too high and the empty ones too low, so the real gap may be much wider than r²SCAN's.", "r²SCAN can choose the wrong magnetic order, or give one to a crystal that really has none."], "caution": "Some of these results are doubtful; see the notes after them.", "structure": {"cell": {"a": 4.086, "b": 13.885, "c": 10.577}, "sites": [["Tl", "4c", 0, 0.2718, 0.25], ["Ag", "4c", 0, 0.563, 0.25], ["Np", "4a", 0, 0, 0], ["S", "4c", 0, 0.9452, 0.25], ["S", "8f", 0, 0.3724, 0.5329]], "relaxed_in": "r²SCAN", "starting_structure": "a calculated one from the Open Quantum Materials Database"}, "values": {"refractive_index_at_long_wavelengths": 2.68, "electronic_permittivity": 7.17, "refractive_index_at_589_nm": 3.07, "refractive_index_at_589_nm_by_polarisation": {"along a": 3.1, "along b": 2.86, "along c": 3.24}, "birefringence_at_long_wavelengths": 0.164, "birefringence_at_589_nm": 0.376, "abbe_number": null, "onset_of_direct_absorption_at_1_per_μm_eV": 2.07, "onset_above_band_gap_eV": 0.22, "onset_of_direct_absorption_at_10_per_μm_eV": 2.35, "direct_absorption_at_589_nm_per_μm": 1.2, "efficiency_of_an_ideal_solar_cell_0.5_μm_thick_by_direct_absorption_percent": 19.0}, "ground_state": {"method": "r²SCAN", "program": "dft", "energy_above_hull_meV_per_atom": 0, "magnetic_order": "antiferromagnetic"}, "notes_on_the_results": {"notes": ["Every transition is moved up by 0.97 eV, which makes the least direct gap 1.97 eV, as in HSE06. The band gap in HSE06 is 1.84 eV, and without phonons nothing is absorbed between the two.", "The transition across r²SCAN's least direct gap is forbidden or nearly so: its Kane energy 2|p|²/m is under 0.01 eV. The first transition at that point whose mean Kane energy is 1 eV or more lies 2.53 eV higher.", "Some polarisation reaches 1 per μm at 1.98 eV, and at 2.20 eV all of them do, a spread of 0.22 eV. By axis, it is first reached at 2.03 eV along a, 1.99 eV along b and 2.20 eV along c.", "Up to 9 eV, the mean ε₂, smoothed by 0.1 eV, has peaks of 3.0 at 2.5 eV and 10 at 5.5 eV.", "Light of 589 nm lies above the direct gap, so the index there is the real part of a complex one, which we haven't tested and which can change fast with the wavelength. The mean index rises by 0.0043 from 656 to 486 nm, for an Abbe number of 484.3, which doesn't count, since the crystal absorbs at or near those wavelengths.", "Sunlight (AM1.5G) offers 18.5 mA/cm² above the band gap of 1.84 eV, of which a film 500 nm thick on a mirror, with no reflection at its front, absorbs 13.4 by direct transitions. With only the radiative loss of a perfect absorber with that gap, a film's efficiency would be 19.0%.", "The order of its spins splits polarisations that the given structure makes alike, so the spread of the onsets is unsure, and the birefringence may owe something to that order."]}, "run_times": {"this_property": ["HSE06 single point with band energies, 2 runs (24 atoms, 12 k-points, bands at 8 k-points, spin-polarised): 13 to 21 min each on 32 vCPUs.", "PBEsol+U single point, 2 runs (24 atoms, 4 k-points, spin-polarised): 40 s to 3.0 min each on 4 vCPUs (Intel Xeon).", "PBEsol+U search for the lowest filling of the orbitals (24 atoms, 4 k-points, spin-polarised, light settings): 6.4 min on 4 vCPUs (AMD EPYC).", "r²SCAN single point with independent-particle optics, 2 runs (24 atoms, 72 k-points, spin-polarised): 2.2 min (1 k-point for the optics, 84 empty bands) and 45 min (157 empty bands, k·p interpolation between the k-points) on 16 vCPUs (Intel Xeon).", "Together these used 31 vCPU-hours."]}}